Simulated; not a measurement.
{"formula": "In2IrO6", "space_group": "P4_2/mnm", "property": "electric field gradients and quadrupole couplings", "method": {"name": "r²SCAN", "program": "dft", "known_error": "These runs use the DFT code's usual PAW data, as the ground state did."}, "notes": ["The gradients are for atoms at rest. Vzz is the tensor's principal value of largest size. A coupling is the size of eQVzz/h, for the isotope's tabulated quadrupole moment Q (Stone, IAEA, INDC(NDS)-0833, 2021). A site's number counts its element's sites in the structure's order.", "Spin–orbit coupling is left out, which can move the gradients at and beside In and Ir. In our tests it moved some heavy elements' by next to nothing, and Bi's in Bi₂Se₃ by over half.", "The gradients are those of the magnetic state, whose order, uneven filling of the orbitals or slight distortion can give a site a gradient or an asymmetry that the structure's symmetry forbids. Where it makes a site's atoms differ, the largest is given. An NQR line leaves out the hyperfine field of that order, which would split it.", "The gradient at Ir depends on how its open d shell is filled, which spin–orbit coupling, left out here, can change. In our tests on four salts of Fe with nearly degenerate d orbitals, the splittings were mostly 1.6 to 3 times too large.", "The remaining notes are on the crystal's structure and ground state.", "The magnetic orders were compared without spin–orbit coupling, which is strong on Ir, and can change which is lowest.", "r²SCAN can choose the wrong magnetic order, or give one to a crystal that really has none."], "caution": "The crystal's structure or ground state is in some doubt; see the notes after the results.", "structure": {"cell": {"a": 4.741, "c": 9.828}, "sites": [["In", "4e", 0, 0, 0.3317], ["Ir", "2a", 0, 0, 0], ["O", "4f", 0.2787, 0.2787, 0], ["O", "8j", 0.3131, 0.3131, 0.3476]], "relaxed_in": "r²SCAN", "starting_structure": "a calculated one from the Alexandria database"}, "values": {"sites": {"In": {"Vzz_1e21_V_per_m2": 9.78, "asymmetry": 0.69, "isotope": "115In", "quadrupole_coupling_size_MHz": 182, "highest_NQR_line_MHz": 29.2}, "Ir": {"Vzz_1e21_V_per_m2": -38.8, "asymmetry": 0.55, "Vzz_axis": "along c", "isotope": "191Ir", "quadrupole_coupling_size_MHz": 766, "highest_NQR_line_MHz": 402}, "O1": {"Vzz_1e21_V_per_m2": 5.22, "asymmetry": 0.65, "isotope": "17O", "quadrupole_coupling_size_MHz": 3.23, "highest_NQR_line_MHz": 0.906}, "O2": {"Vzz_1e21_V_per_m2": 8.0, "asymmetry": 0.46, "isotope": "17O", "quadrupole_coupling_size_MHz": 4.95, "highest_NQR_line_MHz": 1.43}}}, "ground_state": {"method": "r²SCAN", "program": "dft", "energy_above_hull_meV_per_atom": 62, "magnetic_order": "antiferromagnetic"}, "notes_on_the_results": {"notes": ["By Löwdin's projections in the DFT code, Ir's d orbitals hold 6.59 electrons, and dxy + dx²−y² − (dxz + dyz)/2 − dz² is −0.38, with z along the axis of Vzz. These counts move charge from anions to cations, so they compare only between sites with like neighbours, and to about 0.03 electron. A positive imbalance makes Vzz more positive, but uneven p orbitals, which aren't counted, often outweigh it.", "The gradient at Ir is less sure than the known error says.", "The remaining notes are on the crystal's structure and ground state.", "Without a U, the gap in r²SCAN of a compound with moments on an open d shell can be several times too narrow.", "We don't give the band gap with spin–orbit coupling, which is in doubt."]}, "run_times": {"this_property": ["r²SCAN single point with electric field gradients (36 atoms, 192 k-points, spin-polarised): 47 s on 16 vCPUs (Intel Xeon).", "r²SCAN single point (36 atoms, 192 k-points, spin-polarised): 56 s on 16 vCPUs (AMD EPYC).", "Together these used 27 vCPU-minutes."]}}